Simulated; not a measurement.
{"material": "amorphous Zn₆₄Si₂₈In₈ oxide", "family": "amorphous oxide semiconductors", "design": {"base": "Zn", "second": "Si", "second_percent": 28, "third": "In", "third_percent": 8, "fourth": null, "fourth_percent": 0}, "nominal_atomic_percent": {"In": 3.45, "O": 56.9, "Si": 12.07, "Zn": 27.59}, "method": "One cell of this glass, which learned potentials quenched from the melt and DFT then relaxed. One cell's values scatter about the glass's. Springs kept the hot anions from pairing. So fast a quench leaves more disorder than a real glass has, and the composition may really crystallise or unmix. VASP then calculated the cells in r²SCAN+rVV10 at one k-point, without spin. A cell counts as relaxed if no force is over 0.15 eV/Å. A learned potential proposes how the ions follow a strain or a field, and directions in which it slides are pinned. That can leave one cell's modulus a fifth too high. The moduli are Voigt's averages, an upper bound. Neighbours are counted within 1.32 times the cation's usual distance to its three nearest anions, and their means are over the cations. The mean bond length averages each kind of bond's median. The formation energy is from the elements' crystals and molecules, whose runs had their own cutoff and k-meshes, with no correction. The electrons' responses are plain r²SCAN's. ε∞ is from our DFT code, by perturbation theory on a 3×3×3 mesh, with the cells as VASP had relaxed them. The ions' part of κ is VASP's, with Born charges from a finite field at one k-point. The spectrum is VASP's, of independent electrons on a 3×3×3 mesh, with the empty bands raised by HSE06's shift. Tauc's line is fitted where α is 30,000 to 200,000 per cm, and no gap is given where it ends well below the cells' lowest transitions. The index is at 633 nm, from our DFT code's ε∞, with that spectrum's dispersion.", "check_against_measurements": {"summary": "Against measurements on dense films and bulk glasses of oxides and oxynitrides, this method's mean error, and its root-mean-square error in a change, were: density 1% low and 5% (45 cases); Young's modulus 18% low and 21% (29 cases); index 1% high and 3% (34 cases); dielectric constant κ 3% low and 37% (76 cases); Tauc gap 13% low and 23% (31 cases, and 1 with no value). Over amorphous materials of all sorts, they were 1% high and 2% for 50 bond lengths, and 1% high and 13% for 53 coordination numbers. No formation energy or thermal conductivity was compared. Those cases had ε∞ from VASP's finite field at one k-point, so the index and κ with our DFT code's ε∞ haven't been compared with measurements.", "properties": {"density": {"bar": "met", "least_change_taken_as_resolved": "12%"}, "Young's modulus": {"bar": "missed, with an error in a change of 21% (23% among films), against a bar of 11% and 64% for predicting no change", "least_change_taken_as_resolved": "26%"}, "refractive index": {"bar": "missed, with an error in a change of 4.1% among films, against a bar of 3.5% and 19% for predicting no change", "least_change_taken_as_resolved": "7%"}, "dielectric constant κ": {"bar": "missed, with an error in a change of 37% (45% among films), against a bar of 15% and 90% for predicting no change", "least_change_taken_as_resolved": "57%"}, "mean bond length": {"bar": "missed, with an error in a change of 2.7% among films, against a bar of 2% and 22% for predicting no change", "least_change_taken_as_resolved": "4%"}, "mean coordination number": {"bar": "missed, with an error in a change of 13% (15% among films), against a bar of 10% and 69% for predicting no change", "least_change_taken_as_resolved": "17%"}}}, "atoms_in_the_cell": {"In": 4, "O": 58, "Si": 12, "Zn": 28}, "density_g_per_cm3": 4.682, "youngs_modulus_gpa": 87.92, "mean_coordination": 4.25, "mean_bond_length_angstrom": 1.914, "formation_energy_ev_per_atom": -2.074, "static_dielectric_constant": 9.495, "refractive_index": 1.853, "bulk_modulus_gpa": 78.244, "shear_modulus_gpa": 33.488, "electronic_dielectric_constant": 3.338, "hse06_gap_between_levels_at_gamma_ev": 3.285, "failures": [], "structure_from_the_learned_potential": {"cubic_cell_side_angstrom": 10.847, "positions_angstrom": {"In": [[7.165, 10.553, 8.371], [5.236, 2.844, 9.033], [6.543, 8.612, 2.392], [2.08, 5.94, 5.24]], "O": [[7.641, 6.216, 6.719], [1.459, 7.858, 5.528], [8.812, 4.554, 8.849], [6.289, 2.727, 1.978], [6.912, 1.872, 4.542], [7.669, 4.475, 0.649], [9.5, 7.858, 7.721], [4.459, 8.336, 1.804], [2.363, 0.404, 8.854], [1.979, 5.511, 9.75], [2.739, 9.734, 3.309], [10.634, 2.116, 4.984], [10.138, 6.833, 2.653], [5.627, 9.941, 9.766], [7.335, 7.255, 9.14], [0.511, 10.475, 4.499], [7.183, 10.442, 1.333], [0.024, 5.392, 4.729], [8.653, 4.894, 3.386], [9.007, 0.219, 3.499], [2.37, 1.342, 4.85], [3.938, 3.023, 3.431], [6.841, 7.196, 0.929], [7.07, 8.821, 7.141], [0.835, 2.967, 10.725], [10.039, 7.811, 0.225], [2.716, 5.816, 7.277], [0.865, 1.402, 2.612], [8.858, 2.088, 1.073], [4.999, 6.863, 6.232], [4.744, 0.181, 2.09], [8.96, 3.696, 6.2], [3.54, 4.976, 1.111], [6.376, 9.75, 4.068], [5.975, 4.817, 5.057], [3.033, 9.402, 7.234], [9.023, 10.389, 9.415], [0.713, 4.127, 7.807], [6.823, 3.282, 7.527], [2.697, 9.949, 0.747], [3.79, 6.242, 4.006], [3.149, 3.444, 8.619], [4.37, 2.689, 5.996], [9.38, 8.757, 4.779], [6.838, 2.06, 10.358], [0.227, 4.447, 2.152], [1.591, 7.31, 1.35], [6.376, 6.853, 3.666], [0.437, 10.228, 7.171], [9.347, 2.197, 8.331], [8.222, 0.35, 6.545], [5.517, 0.974, 7.917], [10.688, 9.271, 2.337], [4.044, 7.544, 9.599], [5.548, 4.965, 9.158], [4.14, 2.03, 10.742], [1.222, 8.823, 9.192], [2.102, 3.871, 5.197]], "Si": [[1.704, 9.946, 8.131], [8.442, 3.429, 7.726], [3.738, 9.786, 2.043], [0.015, 7.758, 1.556], [9.996, 9.854, 3.774], [5.28, 6.294, 4.725], [7.903, 7.507, 7.646], [3.243, 2.761, 4.891], [0.879, 1.215, 4.242], [7.43, 2.879, 0.812], [10.234, 5.328, 3.24], [2.139, 4.703, 8.328]], "Zn": [[1.558, 4.796, 0.681], [8.759, 1.607, 5.015], [9.836, 0.486, 7.683], [2.39, 9.468, 5.14], [3.481, 6.655, 2.127], [10.466, 3.542, 9.355], [10.628, 8.307, 6.253], [0.148, 3.767, 5.966], [4.022, 5.639, 10.165], [2.443, 8.21, 10.57], [5.847, 3.306, 3.848], [10.636, 2.63, 1.545], [1.338, 10.529, 1.94], [5.884, 8.042, 10.267], [10.07, 8.635, 9.417], [7.635, 9.601, 5.43], [4.205, 3.07, 1.529], [7.433, 5.804, 2.107], [6.033, 1.806, 6.239], [5.554, 0.52, 0.346], [4.199, 10.573, 8.569], [8.04, 5.114, 5.203], [8.567, 0.286, 0.274], [7.444, 5.503, 9.896], [3.711, 7.5, 7.617], [2.361, 2.07, 9.884], [5.911, 5.281, 7.225], [6.72, 0.56, 3.065]]}}, "structure_relaxed_by_dft": {"cubic_cell_side_angstrom": 10.803, "positions_angstrom": {"In": [[7.152, 10.524, 8.352], [5.199, 2.836, 8.992], [6.547, 8.56, 2.379], [2.075, 5.919, 5.223]], "O": [[7.602, 6.187, 6.695], [1.464, 7.836, 5.471], [8.773, 4.554, 8.82], [6.268, 2.716, 1.971], [6.87, 1.856, 4.52], [7.68, 4.443, 0.651], [9.464, 7.837, 7.645], [4.472, 8.314, 1.769], [2.344, 0.408, 8.809], [1.959, 5.519, 9.728], [2.741, 9.69, 3.285], [10.596, 2.111, 4.945], [10.072, 6.809, 2.653], [5.614, 9.9, 9.727], [7.328, 7.262, 9.109], [0.491, 10.414, 4.441], [7.156, 10.362, 1.33], [0.0, 5.401, 4.751], [8.625, 4.822, 3.381], [8.951, 0.243, 3.457], [2.363, 1.308, 4.871], [3.92, 2.979, 3.43], [6.825, 7.124, 0.916], [7.024, 8.803, 7.106], [0.826, 2.965, 10.709], [10.009, 7.692, 0.187], [2.71, 5.804, 7.25], [0.905, 1.405, 2.591], [8.834, 2.053, 1.079], [4.99, 6.854, 6.211], [4.72, 0.218, 2.072], [8.913, 3.651, 6.176], [3.544, 4.953, 1.125], [6.311, 9.699, 4.049], [5.945, 4.793, 5.047], [3.031, 9.373, 7.186], [9.009, 10.336, 9.387], [0.696, 4.125, 7.788], [6.781, 3.271, 7.505], [2.691, 9.91, 0.719], [3.781, 6.234, 3.987], [3.126, 3.444, 8.604], [4.341, 2.696, 6.018], [9.303, 8.711, 4.712], [6.812, 2.039, 10.308], [0.26, 4.437, 2.186], [1.59, 7.279, 1.365], [6.383, 6.806, 3.645], [0.44, 10.201, 7.096], [9.309, 2.189, 8.332], [8.191, 0.369, 6.526], [5.497, 0.968, 7.892], [10.606, 9.242, 2.266], [4.034, 7.523, 9.564], [5.534, 4.95, 9.142], [4.114, 2.017, 10.691], [1.209, 8.778, 9.125], [2.079, 3.853, 5.163]], "Si": [[1.691, 9.911, 8.074], [8.4, 3.413, 7.712], [3.735, 9.758, 2.016], [0.003, 7.706, 1.538], [9.923, 9.817, 3.717], [5.269, 6.276, 4.709], [7.865, 7.491, 7.6], [3.226, 2.736, 4.895], [0.885, 1.196, 4.221], [7.416, 2.852, 0.805], [10.19, 5.311, 3.253], [2.121, 4.705, 8.307]], "Zn": [[1.561, 4.776, 0.7], [8.717, 1.632, 4.995], [9.819, 0.5, 7.652], [2.416, 9.445, 5.123], [3.473, 6.648, 2.118], [10.41, 3.562, 9.358], [10.582, 8.277, 6.173], [0.144, 3.747, 5.957], [4.013, 5.619, 10.136], [2.418, 8.162, 10.507], [5.828, 3.305, 3.829], [10.585, 2.633, 1.578], [1.323, 10.48, 1.904], [5.861, 8.017, 10.238], [10.019, 8.567, 9.361], [7.583, 9.592, 5.404], [4.179, 3.029, 1.532], [7.393, 5.739, 2.117], [6.002, 1.781, 6.211], [5.535, 0.524, 0.325], [4.185, 10.52, 8.527], [8.02, 5.098, 5.189], [8.564, 0.246, 0.301], [7.421, 5.519, 9.888], [3.716, 7.479, 7.592], [2.325, 2.052, 9.85], [5.883, 5.231, 7.2], [6.644, 0.56, 3.045]]}}, "run_times": ["r²SCAN response to a field in our DFT code, 4 runs (100 to 102 atoms): 25 to 28 s each on one H100."]}